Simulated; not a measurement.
{"formula": "Sr3YSn12", "space_group": "P4/mmm", "property": "plasma frequency and Fermi velocity", "method": {"name": "r²SCAN", "program": "The DFT code and BoltzTraP2 26.3.1", "known_error": "In our tests on 28 metals, its plasma frequencies missed the measured ones by 13% in the median and were mostly too high, most of all in the magnets Fe and FeSn, at 1.7 and 2.6 times the measured."}, "notes": ["BoltzTraP2 interpolated the bands from 15210 irreducible k-points. The sums over the Fermi surface are at 300 K, without spin–orbit coupling. The plasma frequency is Drude's, unscreened. All electrons are taken to have one mean free path λ, which isn't calculated. Correlations that make electrons heavier are left out.", "The remaining notes are on the crystal's structure and ground state.", "r²SCAN puts grey tin, the reference for Sn, about 0.1 eV per atom too far below white tin, the metal (against the real difference in Mehl et al., arXiv:2010.07168). So a metal's formation energy can be about 0.1 eV too high for each Sn atom, as our fit to measured intermetallics also finds, with a wide scatter. That changes its energy above the hull only where elemental Sn is a competing phase."], "values": {"plasma_frequency_eV": 4.85, "rms_fermi_velocity_1e5_m_per_s": 7.71, "resistivity_times_mean_free_path_1e-16_ohm_m2": 17.8, "lowest_plasma_frequency_eV": 4.72, "highest_plasma_frequency_eV": 4.91, "resistivity_times_mean_free_path_along_best_axis_1e-16_ohm_m2": 17.4, "resistivity_times_mean_free_path_along_worst_axis_1e-16_ohm_m2": 18.6}, "structure": {"cell": {"a": 4.812, "c": 19.177}, "sites": [["Sr", "1a", 0, 0, 0], ["Sr", "2g", 0, 0, 0.255], ["Y", "1b", 0, 0, 0.5], ["Sn", "1c", 0.5, 0.5, 0], ["Sn", "1d", 0.5, 0.5, 0.5], ["Sn", "2h", 0.5, 0.5, 0.2506], ["Sn", "4i", 0, 0.5, 0.1267], ["Sn", "4i", 0, 0.5, 0.3808]], "relaxed_in": "r²SCAN", "starting_structure": "a calculated one from the Alexandria database"}, "ground_state": {"method": "r²SCAN", "program": "dft", "energy_above_hull_meV_per_atom": 78, "magnetic_order": "none"}, "notes_on_the_results": {"notes": ["The plasma frequency is 4.91 eV in the ab plane and 4.72 along c, with a root mean square of 4.85. On their own k-mesh, these sums have 0.42 states per eV and atom at the Fermi level.", "The resistivity times λ is 17.4 × 10⁻¹⁶ Ω m² in the ab plane and 18.6 along c, with a harmonic mean of 17.8."]}, "run_times": {"this_property": ["r²SCAN single point with band energies, 28 runs (16 atoms, 98 k-points): from 11 s (bands at 30 k-points) to 2.2 min (bands at 1,521 k-points) on 16 vCPUs, summing to 40 min.", "BoltzTraP2, band interpolation and Boltzmann transport, 6 runs (16 atoms, 9 bands): from 4 s (30 irreducible k-points) to 36 s (2,175 irreducible k-points) on 4 vCPUs (Intel Xeon), summing to 86 s.", "BoltzTraP2, band interpolation and Boltzmann transport, 2 runs (16 atoms, 9 bands): 3.0 min (5,740 irreducible k-points) and 21 min (15,210 irreducible k-points) on 32 vCPUs.", "Together these used 23 vCPU-hours."]}}